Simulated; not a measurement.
{"step": "SiI2CH3* → SiICH3* + I*", "face": "Ti₅Si₃(0001)", "about": "Part of a network of reactions for the thermal atomic layer deposition of Ti5Si3 on itself. The slab was cut from the crystal at rev-vdW-DF2's lattice (a = 7.444, c = 5.105 Å), and is 7.7 Å thick, with its lowest 53% of atoms held and Si and Ti outermost. In rev-vdW-DF2 it had the lowest surface energy of 13 endings of 3 low-index faces that aren't polar, each in its smallest cell, at chemical potentials midway between those of the film's equilibria with its two neighbouring solids. It's a magnet in rev-vdW-DF2, with up to 0.3 μB on an atom, and the learned potentials that proposed its structures take no spin. In rev-vdW-DF2's tests of this slab with Cl, CO and an adatom, a finer k-mesh than the energies' moved an energy of adsorption by up to 0.005 eV (0.2%), and more held layers by 0.08 eV (3.8%), where the percentages are of those energies' mean size. The moments lie in the slab's held underside, and the calculated crystal has none. They vary by a few μB a cell with the method and the k-mesh, at little cost in energy. r²SCAN+rVV10 would make the clean slab a stronger magnet, and 10 meV an atom lower than without spin, but that state isn't used.", "method": "Plane-wave PAW DFT in our DFT code. rev-vdW-DF2 made the structures and vibrations, from starts that learned potentials proposed, and r²SCAN+rVV10, optB88-vdW and RPBE are single points on those structures. optB88-vdW is close kin to rev-vdW-DF2, so their agreement shows little, and RPBE has no dispersion, so it binds large fragments too weakly. A star marks what is adsorbed. Each fragment is alone in its cell on a clean face, where a film that grows is crowded and rough. Energies are electronic, with no zero-point energy unless they say so. The slab is Ti54Si36, with its lowest 48 atoms held, in a cell of 1.44 nm² by 25 Å, with a dipole correction. Its k-mesh is 2×2 shifted for structures and 3×3 shifted for energies, which are extrapolated from a Gaussian smearing of 0.2 eV. Each energy had a search for lower electronic states. rev-vdW-DF2's also tested for a magnet, and the other methods have spin only where it found one. Wavenumbers are with the slab held still, so by the reduced mass the stretch of a bond to one of its atoms is too low, by up to about half where that atom is much the lighter. Reactants and products are each at their lowest found, and apart, from runs that aren't among those timed here. Atoms count as bonded within 1.22 times the sum of their covalent radii plus 0.1 Å, and hollows of different stacking aren't told apart.", "search": "The learned potential PET-MAD began 18 scans and 40 guesses with the bonds half made, and refined the lowest, which it also tried at 24 other places. Another learned potential climbed from 32 copies of the lowest tops. DFT tried 3 of the lowest paths, and a lower one may exist. Moves between sites and conformers are taken to be faster than the step. One calculator jumped between all these structures, which is the likely cause of any warning on its trajectory's energy.", "known_errors": ["Against 15 barriers of small molecules on Ru, Rh, Ir and NiAl, derived from measurements (three are those of functionals that match molecular beams, one of them RPBE), the mean absolute error was 0.41 eV (46% of the mean size) in rev-vdW-DF2, 0.50 (55%) in r²SCAN+rVV10, 0.35 (39%) in optB88-vdW and 0.16 (18%) in RPBE. On average rev-vdW-DF2 put the 7 from the gas 0.56 eV (77%) too low, the 5 splittings on the surface 0.29 eV (31%) too low and the 3 recombinations 0.28 eV (22%) too high. In rev-vdW-DF2, 29 differences between them of over 0.2 eV (0.87 on average) were 58% off, and 86% had the right sign. So rev-vdW-DF2 missed our pass mark (0.2 eV and 25%, with differences under 50% off and 85% right in sign). RPBE met it. Trends between faces are barely tested. No measured case had a halogen, a precursor or a large ligand, or was on Mo or a silicide.", "A random 162 steps were searched again on PET-MAD alone, about three times as hard and from another seed. In rev-vdW-DF2 its top was over 0.1 eV lower (about 14% of a typical barrier) in 24, and that much higher in 11. Only 10 of the lower ones were converged saddles that lead to the products, and those were at most 0.5 eV lower.", "As a test of the program alone, VASP made r²SCAN+rVV10 single points on the same structures for 1099 steps of smaller fragments without spin. Its barriers differed from our DFT code's by a mean 0.004 eV (0.6% of their mean size), and by at most 0.03."], "outcome": "In DFT a rough band between a minimum of the reactants and one of the products showed no saddle above both, so the top is the highest minimum on it.", "top_above_the_reactants_eV": {"rev-vdW-DF2": 0.74, "r²SCAN+rVV10": 0.81, "optB88-vdW": 0.65, "RPBE": 0.59, "range": "0.22 eV, 32% of their mean size (0.16 eV without RPBE)"}, "reaction_energy_eV": {"rev-vdW-DF2": -1.24, "r²SCAN+rVV10": -1.29, "optB88-vdW": -1.23, "RPBE": -1.12, "range": "0.17 eV, 14% of their mean size (0.06 eV without RPBE)", "signs": "agree"}, "rates": {"about": "By transition-state theory, at kT/h over the highest in free energy of the top and the two sides, with no tunnelling, diffusion or count of equivalent paths. Where two fragments meet, a constant is per site, and is to be multiplied by both coverages. The adsorbate's atoms vibrate harmonically on a rigid slab, with imaginary modes and those under 50 cm⁻¹ raised to that, which understates the entropy of what is loosely bound.", "°C": [200, 300, 400], "forward": {"rev-vdW-DF2_zero_point_change_to_the_top_eV": 0.0, "rev-vdW-DF2_prefactor_over_the_top_at_300_°C_per_s": "5.4e+13", "log10_rate_constant_per_s": {"rev-vdW-DF2": [5.8, 7.3, 8.3], "r²SCAN+rVV10": [5.1, 6.7, 7.8], "optB88-vdW": [6.7, 8.1, 9.0], "RPBE": [7.3, 8.5, 9.4], "range": [2.2, 1.8, 1.6], "range_without_RPBE": [1.6, 1.4, 1.2]}}, "backward": {"rev-vdW-DF2_zero_point_change_to_the_top_eV": 0.01, "rev-vdW-DF2_prefactor_over_the_top_at_300_°C_per_s": "7.2e+13", "log10_rate_constant_per_s": {"rev-vdW-DF2": [-7.3, -3.6, -0.9], "r²SCAN+rVV10": [-8.6, -4.6, -1.8], "optB88-vdW": [-6.4, -2.7, -0.2], "RPBE": [-4.6, -1.3, 1.1], "range": [4.0, 3.3, 2.9], "range_without_RPBE": [2.2, 1.9, 1.6]}}}, "in_rev-vdW-DF2": {"apart": {"SiI2CH3*": "Si to 3 Ti; I to 1 Ti (×2)", "SiICH3*": "C to 1 Ti; H to 1 Ti; Si to 3 Ti; I to 1 Ti", "I*": "I to 3 Ti"}, "along_the_path": {"before": {"eV_against_the_top_on_the_structures_mesh": -0.73, "parting_Si5–I6_Å": 2.61, "bonded": "Si to 3 Ti; I to 1 Ti (×2)"}, "top": {"eV_against_the_top_on_the_structures_mesh": 0.0, "parting_Si5–I6_Å": 4.2, "bonded": "Si to 1 Si and 2 Ti; I to 1 Ti (×2)"}, "after": {"eV_against_the_top_on_the_structures_mesh": 0.0, "parting_Si5–I6_Å": 4.2, "bonded": "Si to 1 Si and 2 Ti; I to 1 Ti (×2)"}}, "at_the_top": {"bonds_to_the_slab_Å": {"Si5–Si(s)": [2.45], "Si5–Ti(s)": [2.48, 2.91], "I6–Ti(s)": [2.64], "I7–Ti(s)": [2.8]}, "own_bonds_Å": {"C1–H2": 1.1, "C1–H3": 1.1, "C1–H4": 1.1, "C1–Si5": 1.9, "Si5–I7": 2.7}, "bader_charge_e": -0.9, "bader_charges_e": {"C1": -0.7, "H2": 0.03, "H3": 0.03, "H4": 0.03, "Si5": 0.63, "I6": -0.48, "I7": -0.43}, "work_function_eV": {"clean": 4.54, "with_it": 4.68}, "d_band_centre_of_the_bonded_atoms_when_clean_eV": 0.95, "moment_of_the_cell_μB": {"clean": 2.07, "with_it": 1.53}, "largest_move_of_a_slab_atom_Å": 0.34, "wavenumbers_cm-1": "30 34 39 54 75 97 123 155 163 185 197 257 653 731 764 1208 1389 1397 2934 3018 3024", "structure_Å": "C1 0.00 0.00 3.21; H2 -0.91 0.54 2.93; H3 -0.17 -0.52 4.17; H4 0.83 0.71 3.35; Si5 0.37 -1.26 1.85; I6 0.78 -5.35 2.72; I7 2.83 -1.89 2.78; Ti(s) -0.68 -2.06 -0.26; Ti(s) 2.51 -1.94 0.00; Si(s) 0.88 0.06 -0.15; Ti(s) 0.84 -4.86 0.12"}}, "notes": ["Another path has a saddle in rev-vdW-DF2, at +0.06 eV from this top."], "doubts": ["Some of these results are doubtful; see the notes after them."], "notes_on_the_results": {"doubts": ["SiI2CH3* has no spin in r²SCAN+rVV10, which would make the slab a stronger magnet. Its energy includes rev-vdW-DF2's change with spin less the clean slab's, of -0.01 eV.", "SiI2CH3* had the program's warning on its electronic state: unconfirmed state.", "SiICH3* has no spin in r²SCAN+rVV10, which would make the slab a stronger magnet. Its energy includes rev-vdW-DF2's change with spin less the clean slab's, of -0.01 eV.", "SiICH3* had the program's warning on its electronic state: unconfirmed state.", "I* has no spin in r²SCAN+rVV10, which would make the slab a stronger magnet. Its energy includes rev-vdW-DF2's change with spin less the clean slab's, of -0.03 eV.", "I* had the program's warning on its electronic state: unconfirmed state.", "The top has no spin in r²SCAN+rVV10, which would make the slab a stronger magnet. Its energy includes rev-vdW-DF2's change with spin less the clean slab's, of -0.01 eV.", "The top had the program's warning on its electronic state: unconfirmed state."]}, "run_times": ["a search for a fragment's poses with the learned potential PET-MAD (97 atoms): 637 s on 16 vCPUs (Intel Xeon).", "a search for a step's saddles with the learned potential PET-MAD (97 atoms): 1,359 s on 16 vCPUs (AMD EPYC).", "rev-vdW-DF2 search for a saddle and its ends in our DFT code, with the learned potential PET-MAD choosing the steps, 2 runs (97 atoms): 1,800 to 14,718 s each on 16 vCPUs (AMD EPYC, Intel Xeon).", "rev-vdW-DF2 relaxation of a slab in our DFT code (90 atoms): 360 s on 16 vCPUs (AMD EPYC).", "rev-vdW-DF2 single point on a slab in our DFT code, with a search for lower electronic states, 5 runs (90 to 97 atoms): 38 to 9,352 s each on 16 vCPUs (AMD EPYC, Intel Xeon).", "r²SCAN+rVV10 single point on a slab in our DFT code, with a search for lower electronic states, 2 runs (90 to 97 atoms): 334 to 467 s each on 16 vCPUs (Intel Xeon).", "optB88-vdW single point on a slab in our DFT code, with a search for lower electronic states, 2 runs (90 to 97 atoms): 889 to 1,480 s each on 16 vCPUs (AMD EPYC).", "RPBE single point on a slab in our DFT code, with a search for lower electronic states, 2 runs (90 to 97 atoms): 1,175 to 2,479 s each on 16 vCPUs (AMD EPYC).", "searches for saddles and their ends with a learned potential, and not DFT (97 atoms): 42 s on one shared H100.", "rev-vdW-DF2 force constants of an adsorbate by finite differences in our DFT code, 2 runs (97 atoms): 928 to 1,052 s each on 16 vCPUs (AMD EPYC, Intel Xeon)."]}